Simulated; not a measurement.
{"formula": "Cs3AuH4", "space_group": "Imm2", "property": "band gap", "method": {"name": "HSE06, without phonons or spin–orbit coupling, but for the values that name the coupling", "program": "dft", "known_error": "In our tests on 150 semiconductors to which it gave 1 to 4 eV, HSE06 missed the measured gap by 0.3 eV on average, and was up to about 1 eV too narrow in ionic ones."}, "notes": ["HSE06's band edges were sought on its k-mesh, at points where the ground state's bands lie at or near their edges, and where its own levels pointed to a narrower gap. So a place that symmetry doesn't fix is usually taken from those bands, and is only rough.", "The change that spin–orbit coupling makes to the gap is from HSE06 made self-consistent with it.", "Coordinates of k are in the reciprocal axes of the conventional cell."], "structure": {"cell": {"a": 6.348, "b": 9.018, "c": 6.625}, "sites": [["Cs", "2a", 0, 0, 0], ["Cs", "4d", 0, 0.2473, 0.4576], ["Au", "2b", 0, 0.5, 0.9752], ["H", "4c", 0.2829, 0, 0.6609], ["H", "4d", 0, 0.3211, 0.8991]], "relaxed_in": "r²SCAN+rVV10", "starting_structure": "a calculated one from the Alexandria database"}, "values": {"band_gap_eV": 2.52, "gap_type": "indirect", "valence_top_at": "zone-boundary point k = (0.5, 0, 0.5)", "conduction_bottom_at": "near k = (0, 0, 0.07)", "least_direct_gap_eV": 2.74, "least_direct_gap_at": "zone-boundary point k = (0.5, 0, 0.5)", "band_gap_with_spin_orbit_eV": 2.49, "least_direct_gap_with_spin_orbit_eV": 2.71}, "ground_state": {"method": "r²SCAN+rVV10", "program": "dft", "energy_above_hull_meV_per_atom": 55, "band_gap_eV": 1.98, "band_gap_with_spin_orbit_eV": 1.96, "magnetic_order": "none"}, "run_times": {"this_property": ["HSE06 single point with band energies, 2 runs (8 atoms): 12 s (3×3×3 k-mesh, bands at 3 k-points) and 18 s (48 k-points, bands at 6 k-points) on 16 vCPUs (Intel Xeon).", "HSE06+SOC single point with band energies (8 atoms, 3×3×3 k-mesh, bands at 3 k-points): 80 s on 16 vCPUs (Intel Xeon).", "Together these used 29 vCPU-minutes."]}}